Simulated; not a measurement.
{"formula": "Ag3TaSe3S", "space_group": "R3m", "property": "second-order optical susceptibility", "method": {"name": "r²SCAN perturbation theory to third order, for the electrons at low frequency with the ions held, on the structure from r²SCAN+rVV10", "program": "The DFT code, with our own scripts for the figures over directions", "known_error": "In our tests on 17 crystals with gaps over 1.5 eV in r²SCAN, a main entry was typically 15% from the one measured with infrared light and at worst 3 times it, in NaNO₂, and small entries were far rougher."}, "notes": ["The response has local fields but no excitons, and keeps r²SCAN's own gap, which is about 1.9 eV on its k-mesh, though a mesh can miss the band edges.", "d is half of χ⁽²⁾, in Voigt's notation with x along a and z along c. Symmetry, and Kleinman's at low frequency, gives the entries that aren't listed, and all change sign in the inverted crystal.", "A powder's d is Kurtz and Perry's root mean square over orientations, which ignores phase matching. The largest d is a size, without its sign.", "Miller's ratio is the powder's d over the cube of the mean linear susceptibility.", "The values leave out spin–orbit coupling.", "The remaining notes are on the crystal's structure and ground state.", "r²SCAN+rVV10 puts Cu's and Ag's filled d levels too high, so such a compound's gap is typically 0.6 to 1.1 eV too narrow, and can close."], "values": {"powder_d_pm_per_V": 3.28, "largest_d_with_pump_and_harmonic_polarised_alike_pm_per_V": 4.25, "light_polarised_for_that_d": "along c", "d_pm_per_V": {"d33": -4.25, "d22": 4.03, "d31": 0.35}, "refractive_indices_for_light_polarised": {"across c": 2.237, "along c": 2.265}, "miller_ratio_pm_per_V": 0.05}, "structure": {"cell": {"a": 8.52, "c": 10.894}, "sites": [["Ag", "9b", 0.1667, 0.8333, 0], ["Ta", "3a", 0, 0, 0.1669], ["Se", "9b", 0.1588, 0.8412, 0.2408], ["S", "3a", 0, 0, 0.9541]], "relaxed_in": "r²SCAN+rVV10", "starting_structure": "a guess, made by putting other elements into another crystal's structure, and relaxing or resizing it with learned potentials"}, "ground_state": {"method": "r²SCAN+rVV10", "program": "dft", "energy_above_hull_meV_per_atom": 37, "magnetic_order": "none"}, "run_times": {"this_property": ["r²SCAN DFPT Raman tensors and χ⁽²⁾ with their ground state (8 atoms, 4×4×4 k-mesh, 6×6×6 k-mesh for the density and further k-points of its own for the field's response): 3.2 min on 16 vCPUs (Intel Xeon)."]}}